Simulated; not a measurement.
{"formula": "C4H6AgN3", "space_group": "I-42d", "property": "point defect", "of": {"defect": "H vacancy", "site": ["H", "16e", 0.0597, 0.619, 0.6281]}, "method": {"name": "HSE06 supercell at one k-point, with the atoms held where r²SCAN+rVV10 left them after a search in PBEsol, and corrected for its size", "program": "VASP 6.6.1, with our DFT code for the band gap and the permittivities, and pydefect 0.10.1 for the correction"}, "notes": ["The remaining notes are on the crystal's structure and ground state.", "The gap in r²SCAN+rVV10 is typically 20 to 30% too narrow, by our tests."], "caution": "Some of these results are doubtful; see the notes after them.", "values": {"host_band_gap_eV": 4.28, "stable_charges": [0, -1], "transition_levels": [{"charges": "0/-1", "above_valence_band_eV": 2.78, "below_conduction_band_eV": 1.49}]}, "structure": {"cell": {"a": 14.864, "c": 4.901}, "sites": [["Ag", "8d", 0.1836, 0.25, 0.125], ["C", "16e", 0.0027, 0.639, 0.5018], ["C", "16e", 0.0325, 0.7025, 0.2869], ["N", "8d", 0.0233, 0.25, 0.125], ["N", "16e", 0.1183, 0.7194, 0.2301], ["H", "16e", 0.0483, 0.17, 0.6186], ["H", "16e", 0.0278, 0.0789, 0.8372], ["H", "16e", 0.0597, 0.619, 0.6281]], "relaxed_in": "r²SCAN+rVV10", "starting_structure": "a measured one from the Crystallography Open Database"}, "ground_state": {"method": "r²SCAN+rVV10", "program": "our DFT code", "energy_above_hull_meV_per_atom": 179, "magnetic_order": "none"}, "notes_on_the_results": {"notes": ["Charges from +3 to −1 were calculated, in a supercell of 112 atoms whose images lie 9.8 Å apart. There, at one mean-value k-point, away from Γ, VASP relaxed ten defect structures with PBEsol, and then, with r²SCAN+rVV10, the best at each charge that the defect held. A relaxation stops, often at its first step in the second functional, once it is predicted to gain under 4 meV more in the first or 8 meV in the second, and that gain is counted. One that runs out of steps may have up to 50 meV left. The size correction (after Kumagai and Oba) uses a static permittivity of 3.3 to 4.2 by axis. Of three sites it is on the one that is lowest at a charge of +1, by 0.01 and 0.04 eV in PBEsol. Its other charges were started only there, and on another site its levels may differ.", "VASP then ran HSE06 on three of the defect's structures and on the perfect cell, with the atoms held. Those are the states that were stable in r²SCAN or might become so, and the hybrid hasn't tested any other charge. The valence-band top is the perfect cell's highest level, moved by r²SCAN's step from its k-point to the true top, and the gap of 4.3 eV is HSE06's by our DFT code.", "As the Fermi level rises through the gap, the defect's charge goes from 0 to −1. (0/−1) lies 2.78 eV above the valence-band top and 1.49 eV below the conduction-band bottom. No positive state was found to be stable in the gap (though the crossing (+1/0) lies only 0.02 eV inside the valence band).", "Counting from the valence-band top, the study from r²SCAN+rVV10's energies, in the same gap, has (+1/0) at 0.09 eV; (0/−1) at 2.75 eV.", "At a charge of 0, with one unpaired electron and 67% of the atoms' spin on one C and one N, one H atom nearby moves 1.6 Å, into the empty site (so that the vacancy is then on that atom's site), and then has 1 C at 1.08 Å, while one other H atom moves 0.9 Å. At a charge of −1, one H atom nearby moves 1.5 Å, into the empty site (so that the vacancy is then on that atom's site), and then has 1 C at 1.08 Å, while one other H atom moves 1.0 Å.", "At a charge of +1, HSE06 leaves a force of 1.0 eV/Å, net of any in the perfect cell, on an atom of a localised state that misses being stable by 0.02 eV, so that state might gain up to some tenths of an eV by relaxing.", "At a charge of 0 and −1 the vacancy has moved from the site that is named to a neighbouring one, which may be of another kind. Only the nearest neighbours are listed, so longer bonds may be left out.", "HSE06 often makes so wide a gap too narrow, by a few tenths of an eV or, in the widest, by over 2 eV, so levels may lie further from one edge or both than is given, and one just inside the true gap may be missed.", "The remaining notes are on the crystal's structure and ground state.", "Its volume ends 7% smaller than in the measured structure from which it began.", "Learned potentials relaxed some other structures of this formula and put them higher, and DFT didn't calculate them, so one may still be lower."], "on_the_method": {"known_error": "This sort of defect wasn't checked systematically, but donors' levels deeper than 0.1 eV were 0.3 eV from measured ones on average, and anion vacancies' 0.5 eV."}}, "run_times": {"this_property": ["Our DFT code, r²SCAN single point (56 atoms, 24 k-points): 21 s on 4 vCPUs (AMD EPYC).", "Our DFT code, r²SCAN single point (56 atoms, 81 k-points): 20 s on 16 vCPUs (AMD EPYC).", "Our DFT code, r²SCAN single point with band energies, 2 runs (56 atoms, 24 k-points): 15 s (bands at 9 k-points) and 26 s (bands at 22 k-points) on 16 vCPUs (AMD EPYC).", "Our DFT code, HSE06 single point (56 atoms, 24 k-points): 3.0 min on 16 vCPUs (AMD EPYC).", "Our DFT code, r²SCAN single point with band energies (56 atoms, 40 k-points, bands at 4 k-points): 13 s on 16 vCPUs (AMD EPYC).", "Our DFT code, r²SCAN DFPT Γ-point phonons, permittivity and Born charges with their ground state (56 atoms, 24 k-points, further k-points of its own for the field's response): 2.2 min on 16 vCPUs (AMD EPYC).", "pydefect, finite-size charge corrections, 14 runs: 2 to 3 s each on 4 vCPUs, summing to 33 s.", "Its runs, timed or not, include those on the perfect crystal, and the semilocal search for the defect's structures."]}}